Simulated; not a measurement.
{"formula": "V8Os", "space_group": "I4/mmm", "property": "orbital make-up of the electronic states", "method": {"name": "r²SCAN, with Löwdin's projections of the states", "program": "our DFT code", "known_error": "In our tests on 61 crystals, our DFT code and VASP agreed within 0.05 eV on a centre and 1 point on a share nine times in ten, but another choice of orbitals often changes a share by 10 to 60% of itself, and typically moves a centre by 0.1 eV, or by 0.3 for an early metal's d and 0.7 for a metal's p."}, "notes": ["Our DFT code projects the states on free atoms' orbitals, made orthogonal by Löwdin's method, and our own script averages over energy, so counts and shares are approximate.", "A shell's centre is the mean energy of the middle 80% of its filled states, over all its element's atoms, and its marks are the means around their 10% and 90% points. Its count includes its share of the bonds, so a formally empty shell has one too.", "Energies are from the Fermi level, and states are counted down to −12 eV, or −17 for V 3d. A shell may have gaps between its marks, so its centre is a mean and needn't be a level. Weight in a distant band can pull a mark far out, and the centre too.", "Densities of states are of both spins, and are converged to about 5%, except beside narrow peaks and in dips. Those at the Fermi level are averaged over about 0.1 eV, so beside a steep edge they take in its tail.", "The rest of the states lies in shells that aren't named, such as most elements' outer s, or in no orbital, as between the atoms. Most metals' empty p shells aren't projected on, so their neighbours' counts and shares take in part of that weight.", "These states are calculated without spin–orbit coupling, which would split Os 5d."], "structure": {"cell": {"a": 8.971, "c": 2.965}, "sites": [["V", "8h", 0.3327, 0.3327, 0], ["V", "8i", 0.3355, 0, 0], ["Os", "2a", 0, 0, 0]], "relaxed_in": "r²SCAN", "starting_structure": "a calculated one from the Open Quantum Materials Database"}, "values": {"filled_shells": {"V 3d": {"electrons_per_atom": 4.0, "centre_eV": -1.46, "lower_mark_eV": -3.4, "upper_mark_eV": -0.3}, "Os 5d": {"electrons_per_atom": 7.0, "centre_eV": -3.29, "lower_mark_eV": -4.6, "upper_mark_eV": -1.4}}, "states_at_the_fermi_level_per_eV_per_atom": 1.23, "mean_states_per_eV_per_atom_in_ranges_from_the_fermi_level": {"−1.5 to 0 eV": 1.56, "−0.3 to 0 eV": 1.31, "0 to 0.3 eV": 1.04, "0 to 1.5 eV": 0.7}, "shares_at_the_fermi_level_percent": {"V 3d": 86, "Os 5d": 2, "the rest": 12}, "states_at_the_fermi_level_per_eV_per_atom_of_its_element": {"V 3d": 1.19, "Os 5d": 0.25}}, "ground_state": {"method": "r²SCAN", "program": "our DFT code", "energy_above_hull_meV_per_atom": 13, "magnetic_order": "none"}, "notes_on_the_results": {"notes": ["Within 1.5 eV of the Fermi level the density of states, per eV and atom and averaged over about 0.1 eV, is highest (1.80) at −1.15 eV. It stays above half of that from −1.48 to +0.23 eV. Within 1.5 eV of the Fermi level it is lowest (0.43) at +0.50 eV."]}, "run_times": {"this_property": ["Our DFT code, r²SCAN single point with density of states (9 atoms, 13×13×13 k-mesh, 23×23×23 k-mesh for the density of states): 90 s on 16 vCPUs (Intel Xeon)."]}}